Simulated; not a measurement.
{"title": "Selective deposition: binding and first reactions of HfCp(OMe)₃ [(cyclopentadienyl)trimethoxohafnium] on amorphous Ta₂O₅ with 4.7 OH per nm²", "notation": "A star marks what is bound to the surface. Cp is cyclopentadienyl and OMe is methoxo.", "series": [{"series": "Selective deposition: HfCp(OMe)₃ [(cyclopentadienyl)trimethoxohafnium] on each surface", "what_changes": "the surface"}, {"series": "Selective deposition: each precursor on amorphous Ta₂O₅ with 4.7 OH per nm²", "what_changes": "the precursor"}], "method": {"slab": "The slab was cut from a glass that the learned potential PET-MAD-S 1.6 quenched from the melt, and that r²SCAN+rVV10 relaxed to zero stress. Its lower part is held, and carries three split water molecules. That potential placed the water, and annealed the slab, and r²SCAN+rVV10 then chose among several forms. For this record DFT relaxed all but the 49 held atoms of the slab's 102 (Ta₂₄H₁₂O₆₆), in a periodic cell of 11.13 by 11.42 Å at 92° (1.27 nm²) that is 35 Å high.", "dft": "Plane-wave PAW DFT, with a cutoff of 540 eV (around which the plane waves fade out), the Γ point alone, Gaussian smearing of 0.01 eV and a dipole correction. Each gas is one molecule in a box, at the same cutoff. Structures were converged on r²SCAN+rVV10's own forces, to 0.03 eV/Å unless a doubt says otherwise, by our optimiser, in which a learned potential only chooses the next point. Each energy is then a single point with a search for lower electronic states, magnetic ones included. The values in HSE06-D3(BJ), optB88-vdW, rev-vdW-DF2 and ωB97M-V are such single points on r²SCAN+rVV10's structures, and not those methods' own minima or saddles.", "search_for_poses": "Poses of the whole molecule were proposed by the learned potential PET-MAD-S 1.6.0 and another learned potential, from 240 starts and by brief heating. DFT relaxed 7 of the lowest. The bound state is the lowest that stayed whole, of those and of the reactions' own starts, and a lower one may exist.", "search_for_reactions": "The sorts of reaction were chosen by rule, from the molecule's groups and the face's sites. Each was searched with the potential PET-MAD (PET-MAD-S 1.6, learned from r²SCAN without spin), with D3(BJ) added, from many docked starts at a few sites of each kind and from the lowest poses, by climbing from half-made bonds and by driving them. A second search with a learned potential proposed further paths. DFT followed the likeliest paths of the likeliest sorts, going by their tops and by how firmly their products are held. A product is its own path's, where one was joined, and a lower one may lie at another site. A saddle has a negative curvature in DFT, and was followed down on both sides. No barrier was searched for between the gas, the bound state and a path's own start. A lower path, or another reaction altogether, may exist.", "warnings": "The optimiser's points go through the program's interface for dynamics, which can warn of a trajectory's energy whenever the search jumps to an unrelated structure. A real change of electronic state at a given structure shows against its single point, and is then listed as a doubt.", "states": "All of these are r²SCAN+rVV10's, unless a key names another method. An atom's number is its place in the cell, and a bonded neighbour is any atom within about 1.3 times the sum of the covalent radii, which at a saddle can be a mere contact. Energies count from the surface before the step, with any arriving gas far away. An imaginary wavenumber is from DFT's curvature along a direction that the optimiser's model gave, so its size is a lower limit. A slab's gap and edges are those of the whole thin slab at its k-points, surface states and underside included, so they aren't the material's own. Where a molecule has no bound empty level, its LUMO is a state of its box. The dipole is the whole cell's, and is positive where its positive end is on top. Positions are those of the molecule and the atoms that hold it, with the vacuum along +z."}, "known_errors": ["This method's transition states missed our check against measurements: r²SCAN+rVV10 put 18 of 19, mostly of small molecules on silicon and metals, lower against the gas than experiments do, and was off by 0.38 eV on average (76% of their mean size, or 3.7 decades in a rate at 250 °C), and rev-vdW-DF2 by 0.30 eV (59%). A second check judged r²SCAN+rVV10's mean errors by pass marks that we fixed beforehand. Its measurements are mostly of small molecules, and its desorptions mostly of weakly bound ones, near 200 K. The 55 free-energy barriers to desorption from metals were 22% off, mostly too high, which passes, but is no better than guessing one value for all (rev-vdW-DF2 was 30% off, mostly too low, and misses). Without Au and Ag r²SCAN+rVV10's error is 32%, which would miss. The 31 on bare oxides and graphite were 18% off, which passes (rev-vdW-DF2 was 29% off, and misses). The 20 prefactors of desorption were 1.5 decades off, mostly too high, which only just passes, but is no better than guessing one value for all. The 16 free-energy barriers to a first reaction on metals were 26% off, mostly too low, which misses (rev-vdW-DF2 was 26% off, mostly too low, and misses). The 14 free-energy barriers to a layer's decomposition on metals were 51% off, mostly too high, which misses, and is no better than guessing one value for all (rev-vdW-DF2 was 50% off, and misses). The worst was four times too high, in a perfect layer that left its fragments no free site, and 3 more layers gave no value. The 10 chances that a precursor reacts at a collision were 4.2 decades off, too high in 8, which misses, and is no better than guessing one value for all (rev-vdW-DF2 was 4.0 decades off, too high in 8, and misses). About half of those references are our estimates from the dose that saturates a face, whereas the calculation is for its best site. The 12 chances that H₂ or CH₄ reacts at a collision with a metal were 1.6 decades off, too high in 12, which passes (rev-vdW-DF2 was 1.0 decades off, too high in 10, and passes). The 43 full layers' densities were 27% off, which misses. On metals the outcome was right for 42 of 43 molecules that react on heating, and 18 of 27 that leave whole, which misses. Another 5 of its slowest cases hadn't ended. No rate was checked for a precursor of Mo, Ru or Hf, on a native oxide, or for any precursor on a layer.", "In r²SCAN+rVV10, 39 bound states moved by 0.02 eV on average (1% of the binding), and by 0.2 eV at most. The tops of 34 fastest reactions moved by 0.11 eV (11% of the barrier): four were lower by 0.1 to 0.5 eV, and three were higher, the worst by 0.8 and 1.2 eV. Once a slower reaction's top fell by 0.5 eV, which made it the fastest. Both searches share their potentials and their rules for sites, so they can miss the same path.", "Outside the rates, energies are electronic ones, extrapolated to no smearing, with no zero-point, thermal or entropy terms and no spin–orbit coupling. They hold for this slab and coverage, and the slab's size wasn't varied for this case.", "The face is one ideal slab, without steps, defects or impurities other than any that its description names, and it carries one such molecule in each cell.", "These are calculated steps on ideal slabs, and no forecast of whether or where a film grows, even where the methods agree. A rule that we built on such steps called 22 of 50 published cases of selective deposition rightly (44%), where always saying “no selectivity” gets 25.", "The Ta₂O₅ slab isn't in its lowest form. The values here count from the slab as it was prepared, unless they say otherwise."], "doubts": ["This is one patch of 1.3 nm² of one glass, whose sites differ from each other and from other patches'.", "Some of these results are doubtful; see the notes after them."], "binding": {"value": {"quantity": "adsorption energy, which is negative where it binds. With its sign turned it's the barrier to desorption, if none lies in the way of adsorption", "eV": {"r²SCAN+rVV10": -2.38, "HSE06-D3(BJ)": -2.35, "optB88-vdW": -2.19, "rev-vdW-DF2": -1.82, "ωB97M-V": -2.5}, "agreement": "The slab's 5 methods with dispersion agree on the sign, and span 0.68 eV, or 29% of r²SCAN+rVV10's value."}, "relaxed_poses_above_the_lowest_in_r²SCAN+rVV10_eV": "0.00, 0.01, 0.07 (it reacted), 0.09, 0.22, 0.24, 0.39. These are the relaxations' own energies, before any search for a lower magnetic state.", "held_by": "2 bonds between its Hf and the face's O, 2 bonds between its O and the face's Ta and 1 hydrogen bond between its O and the face's H", "shortest_distances_Å": {"its Hf to the face's O": 2.19, "its O to the face's Ta": 2.13, "its O to the face's H": 1.94}, "its_most_stretched_bond": "Hf–O, by 13%", "states": {"the surface alone": {"bonded_neighbours_Å": {"O71": "Ta62 1.91, Ta74 1.98", "Ta74": "O51 1.83, O81 1.86, O75 1.95, O71 1.98, O63 2.17, O44 2.25"}, "bader_charges_e": {"O71": -1.23, "Ta74": 2.99}, "gap_eV": {"r²SCAN+rVV10": 3.77, "HSE06-D3(BJ)": 4.87}, "band_edges_from_the_vacuum_eV": {"r²SCAN+rVV10": {"highest_filled": -6.63, "lowest_empty": -2.87}, "HSE06-D3(BJ)": {"highest_filled": -7.41, "lowest_empty": -2.54}}, "dipole_e_Å": 0.37}, "the free molecule": {"bonded_neighbours_Å": {"Hf103": "O125 1.92, O120 1.92, O115 1.93, C107 2.51, C106 2.52, C108 2.52, C105 2.52, C104 2.52", "O125": "C124 1.39, Hf103 1.92"}, "bader_charges_e": {"Hf103": 2.53, "O125": -1.26}, "homo_lumo_gap_eV": {"r²SCAN+rVV10": 5.6, "HSE06-D3(BJ)": 6.09}}, "the bound molecule": {"bonded_neighbours_Å": {"O71": "Ta62 1.96, Ta74 2.12, Hf103 2.19", "Ta74": "O51 1.87, O81 1.89, O75 1.96, O63 2.05, O71 2.12, O125 2.13, O44 2.57", "Hf103": "O115 1.98, O125 2.16, O120 2.18, O71 2.19, O79 2.22, C105 2.52, C106 2.55, C104 2.55, C107 2.58, C108 2.59", "O125": "C124 1.43, Ta74 2.13, Hf103 2.16"}, "bader_charges_e": {"O71": -1.26, "Ta74": 3.0, "Hf103": 2.6, "O125": -1.23, "sum over the atoms from the gas": 0.15}, "gap_eV": {"r²SCAN+rVV10": 3.49, "HSE06-D3(BJ)": 4.34}, "dipole_e_Å": 0.41}}, "vibrations": {"method": "r²SCAN+rVV10, harmonic, with imaginary wavenumbers written as negative", "moving_atoms": "C8H16HfO6", "zero_point_energy_less_the_reactants_eV": 0.19, "wavenumbers_per_cm": [3760, 3276, 3261, 3244, 3225, 3213, 3202, 3134, 3117, 3092, 3085, 3036, 3019, 3012, 3009, 2952, 1500, 1495, 1488, 1487, 1487, 1483, 1478, 1473, 1472, 1465, 1457, 1406, 1399, 1291, 1191, 1191, 1180, 1178, 1169, 1160, 1160, 1127, 1094, 1092, 1088, 1051, 1040, 1033, 1026, 992, 938, 923, 865, 864, 847, 840, 834, 812, 737, 634, 629, 623, 560, 541, 498, 481, 473, 460, 445, 429, 372, 355, 342, 328, 323, 305, 297, 278, 265, 261, 251, 248, 235, 226, 193, 172, 165, 139, 123, 118, 116, 100, 87, 77, 69, 60, 39]}, "positions_Å": "O44 7.62 6.84 13.03; O51 9.93 8.35 13.54; Ta62 8.55 9.78 14.19; O63 8.17 5.54 15.22; O71 8.23 8.26 15.38; Ta74 9.64 6.86 14.63; O75 9.89 5.49 13.24; O81 11.46 6.52 14.99; Hf103 8.74 8.76 17.45; C104 8.59 9.14 19.96; C105 9.38 7.98 19.75; C106 10.59 8.39 19.16; C107 10.54 9.79 18.98; C108 9.31 10.25 19.48; H109 7.60 9.15 20.40; H110 9.10 6.97 20.02; H111 11.43 7.77 18.88; H112 11.32 10.39 18.54; H113 8.97 11.27 19.48; C114 6.09 7.36 18.70; O115 7.04 7.79 17.77; H116 6.57 6.92 19.59; H117 5.44 6.61 18.25; H118 5.45 8.19 19.03; C119 10.25 11.39 16.32; O120 9.63 10.14 16.02; H121 10.08 12.11 15.53; H122 9.83 11.79 17.25; H123 11.33 11.24 16.43; C124 10.60 6.00 17.38; O125 9.79 7.00 16.75; H126 11.65 6.29 17.37; H127 10.51 5.06 16.85; H128 10.26 5.85 18.41"}, "reactions": [{"sort": "exchange of its OMe with the face's O–H", "equation": "O–H* + HfCp(OMe)₃ → O–Hf(C₅H₅)(OMe)₂* + MeOH", "reacting_bonds": {"where_the_path's_search_began": "at an OH bonded to one Ta, with that group's own hydrogen", "bonds_to_form": ["H99–O115", "Hf103–O82"], "bonds_to_break": ["O82–H99"], "bonds_free_to_break_or_stay": ["Hf103–O115"]}, "outcome": "One saddle was found on the path.", "values": [{"quantity": "barrier, from the bound molecule to the highest saddle", "eV": {"r²SCAN+rVV10": 0.63, "HSE06-D3(BJ)": 0.62, "optB88-vdW": 0.44, "rev-vdW-DF2": 0.39, "ωB97M-V": 0.75}, "agreement": "The slab's 5 methods with dispersion span 0.36 eV, or 57% of r²SCAN+rVV10's value."}, {"quantity": "energy of the highest saddle, from the reactants apart", "eV": {"r²SCAN+rVV10": -1.74, "HSE06-D3(BJ)": -1.73, "optB88-vdW": -1.75, "rev-vdW-DF2": -1.44, "ωB97M-V": -1.75}, "agreement": "The slab's 5 methods with dispersion agree on the sign, and span 0.31 eV, or 18% of r²SCAN+rVV10's value."}, {"quantity": "reaction energy with all the products on the surface, from the reactants apart", "eV": {"r²SCAN+rVV10": -2.13, "HSE06-D3(BJ)": -2.11, "optB88-vdW": -2.12, "rev-vdW-DF2": -1.76, "ωB97M-V": -2.25}, "agreement": "The slab's 5 methods with dispersion agree on the sign, and span 0.49 eV, or 23% of r²SCAN+rVV10's value."}, {"quantity": "reaction energy with the by-product in the gas, from the reactants apart", "eV": {"r²SCAN+rVV10": -0.97, "HSE06-D3(BJ)": -1.07, "optB88-vdW": -1.04, "rev-vdW-DF2": -0.81, "ωB97M-V": -1.07}, "agreement": "The slab's 5 methods with dispersion agree on the sign, and span 0.26 eV, or 27% of r²SCAN+rVV10's value."}, {"quantity": "desorption energy of the by-product, which includes the surface's relaxation afterwards, with no barrier searched for", "eV": {"r²SCAN+rVV10": 1.15, "HSE06-D3(BJ)": 1.04, "optB88-vdW": 1.07, "rev-vdW-DF2": 0.95, "ωB97M-V": 1.17}, "agreement": "The slab's 5 methods with dispersion agree on the sign, and span 0.22 eV, or 19% of r²SCAN+rVV10's value."}], "states": [{"state": "the path's start", "is": "a minimum", "energy_eV": -2.16, "lengths_Å": {"H99–O115": 2.76, "Hf103–O82": 2.17, "O82–H99": 0.96, "Hf103–O115": 1.92}, "bonded_neighbours_Å": {"O82": "H99 0.96, Ta72 2.07, Hf103 2.17", "H99": "O82 0.96", "Hf103": "O120 1.92, O115 1.92, O82 2.17, O125 2.24, C107 2.52, C108 2.53, C106 2.54, C104 2.55, C105 2.56", "O115": "C114 1.40, Hf103 1.92"}, "bader_charges_e": {"O82": -1.26, "H99": 0.62, "Hf103": 2.56, "O115": -1.23, "sum over the atoms from the gas": 0.13}, "gap_eV": {"r²SCAN+rVV10": 3.29, "HSE06-D3(BJ)": 4.17}, "dipole_e_Å": 0.55, "other_bonds_since_the_reactants": "Ta72–O125 formed"}, {"state": "the saddle", "is": "a saddle", "energy_eV": -1.74, "lengths_Å": {"H99–O115": 1.23, "Hf103–O82": 2.16, "O82–H99": 1.18, "Hf103–O115": 2.1}, "angles_deg": {"O82–H99–O115": 138, "Hf103–O115–H99": 80, "H99–O82–Hf103": 78, "O115–Hf103–O82": 64}, "imaginary_wavenumber_per_cm": 897, "bonded_neighbours_Å": {"O82": "H99 1.18, Ta72 1.94, Hf103 2.16", "H99": "O82 1.18, O115 1.23, Hf103 2.24", "Hf103": "O120 1.90, O125 2.09, O115 2.10, O82 2.16, H99 2.24, C105 2.47, C104 2.51, C106 2.52, C108 2.55, C107 2.56", "O115": "H99 1.23, C114 1.42, Hf103 2.10"}, "bader_charges_e": {"O82": -1.26, "H99": 0.64, "Hf103": 2.54, "O115": -1.25}, "gap_eV": {"r²SCAN+rVV10": 3.77, "HSE06-D3(BJ)": 4.86}, "dipole_e_Å": 0.88, "other_bonds_since_the_reactants": "Ta72–O125 formed"}, {"state": "the path's end", "is": "a minimum", "energy_eV": -2.13, "lengths_Å": {"H99–O115": 0.97, "Hf103–O82": 2.01, "O82–H99": 2.11, "Hf103–O115": 2.25}, "bonded_neighbours_Å": {"O82": "Ta72 1.88, Hf103 2.01", "H99": "O115 0.97", "Hf103": "O120 1.90, O82 2.01, O125 2.10, O115 2.25, C105 2.50, C104 2.51, C108 2.57, C106 2.57, C107 2.63", "O115": "H99 0.97, C114 1.44, Hf103 2.25"}, "bader_charges_e": {"O82": -1.2, "H99": 0.65, "Hf103": 2.56, "O115": -1.21}, "gap_eV": {"r²SCAN+rVV10": 3.77, "HSE06-D3(BJ)": 4.82}, "dipole_e_Å": 0.91, "other_bonds_since_the_reactants": "Ta72–O125 formed"}, {"state": "the surface after the step", "is": "a minimum", "lengths_Å": {"Hf103–O82": 1.95}, "bonded_neighbours_Å": {"O82": "Ta72 1.92, Hf103 1.95", "Hf103": "O120 1.90, O82 1.95, O125 1.98, C108 2.50, C104 2.50, C105 2.51, C106 2.52, C107 2.53"}, "bader_charges_e": {"O82": -1.21, "Hf103": 2.52}, "gap_eV": {"r²SCAN+rVV10": 3.77, "HSE06-D3(BJ)": 4.88}, "band_edges_from_the_vacuum_eV": {"r²SCAN+rVV10": {"highest_filled": -5.78, "lowest_empty": -2.01}, "HSE06-D3(BJ)": {"highest_filled": -6.54, "lowest_empty": -1.67}}, "dipole_e_Å": 0.99, "other_bonds_since_the_reactants": "Ta72–O125 formed"}, {"state": "the leaving gas", "is": "a molecule of CH₄O", "lengths_Å": {"H99–O115": 0.96}, "bonded_neighbours_Å": {"H99": "O115 0.96", "O115": "H99 0.96, C114 1.42"}, "bader_charges_e": {"H99": 0.56, "O115": -1.11}, "homo_lumo_gap_eV": {"r²SCAN+rVV10": 6.42, "HSE06-D3(BJ)": 7.07}}], "positions_Å": {"the saddle": "Ta72 8.03 3.80 15.99; O82 9.30 4.27 17.37; H99 10.19 5.02 17.59; Hf103 8.36 5.70 18.70; C104 8.58 8.19 18.91; C105 7.65 7.91 17.87; C106 6.49 7.36 18.47; C107 6.72 7.27 19.86; C108 8.01 7.78 20.13; H109 9.57 8.60 18.77; H110 7.83 8.04 16.81; H111 5.60 7.06 17.95; H112 6.03 6.87 20.59; H113 8.49 7.83 21.10; C114 11.54 6.85 18.27; O115 10.40 6.00 18.30; H116 12.44 6.24 18.28; H117 11.54 7.49 19.16; H118 11.54 7.46 17.37; C119 8.17 4.61 21.72; O120 8.40 4.75 20.35; H121 9.12 4.49 22.25; H122 7.65 5.49 22.12; H123 7.55 3.73 21.91; C124 5.52 4.40 17.85; O125 6.92 4.60 17.66; H126 5.29 3.34 17.72; H127 4.95 4.97 17.11; H128 5.24 4.72 18.86", "the surface after the step": "Ta72 8.04 3.82 15.97; O82 9.15 4.30 17.46; Hf103 8.08 5.19 18.83; C104 9.15 7.42 18.42; C105 7.84 7.51 17.90; C106 6.93 7.43 18.99; C107 7.69 7.29 20.18; C108 9.06 7.27 19.83; H109 10.06 7.42 17.83; H110 7.58 7.57 16.85; H111 5.85 7.45 18.91; H112 7.29 7.19 21.18; H113 9.89 7.17 20.51; C119 8.06 3.44 21.61; O120 8.08 4.11 20.39; H121 8.95 2.82 21.72; H122 8.03 4.15 22.45; H123 7.18 2.79 21.67; C124 5.18 4.58 17.59; O125 6.61 4.55 17.66; H126 4.84 3.75 16.97; H127 4.85 5.52 17.13; H128 4.77 4.49 18.59"}}, {"sort": "scission of its Hf–OMe bond", "equation": "HfCp(OMe)₃ → Hf(C₅H₅)(OMe)₂* + OMe*", "reacting_bonds": {"where_the_path's_search_began": "with the molecule's Hf brought to an OH bonded to one Ta, and its O to a Ta atom bonded to five O, across the bond between those", "bonds_to_form": ["Hf103–O82", "O125–Ta72"], "bonds_to_break": ["Hf103–O125"], "bonds_free_to_break_or_stay": ["O82–Ta72"]}, "outcome": "One saddle was found on the path. The product has a lower form, which a learned potential found and DFT relaxed, and the way to it wasn't calculated. The reaction energy is that form's.", "doubts": ["Some of these results are doubtful; see the notes after them."], "values": [{"quantity": "barrier, from the bound molecule to the highest saddle", "eV": {"r²SCAN+rVV10": 0.73, "HSE06-D3(BJ)": 0.64, "optB88-vdW": 0.46, "rev-vdW-DF2": 0.44, "ωB97M-V": 0.77}, "agreement": "The slab's 5 methods with dispersion span 0.33 eV, or 45% of r²SCAN+rVV10's value."}, {"quantity": "energy of the highest saddle, from the reactants apart", "eV": {"r²SCAN+rVV10": -1.65, "HSE06-D3(BJ)": -1.71, "optB88-vdW": -1.72, "rev-vdW-DF2": -1.39, "ωB97M-V": -1.74}, "agreement": "The slab's 5 methods with dispersion agree on the sign, and span 0.35 eV, or 21% of r²SCAN+rVV10's value."}, {"quantity": "reaction energy with all the products on the surface, from the reactants apart", "eV": {"r²SCAN+rVV10": -2.29, "HSE06-D3(BJ)": -2.3, "optB88-vdW": -2.26, "rev-vdW-DF2": -1.92, "ωB97M-V": -2.37}, "agreement": "The slab's 5 methods with dispersion agree on the sign, and span 0.45 eV, or 20% of r²SCAN+rVV10's value."}], "states": [{"state": "the saddle", "is": "a saddle", "energy_eV": -1.65, "lengths_Å": {"Hf103–O82": 2.08, "O125–Ta72": 1.89, "Hf103–O125": 3.43, "O82–Ta72": 2.19}, "angles_deg": {"O125–Hf103–O82": 50, "Ta72–O82–Hf103": 137, "Hf103–O125–Ta72": 92, "O82–Ta72–O125": 81}, "imaginary_wavenumber_per_cm": 23, "bonded_neighbours_Å": {"Ta72": "O125 1.89, O66 1.94, O56 1.95, O68 1.95, O63 2.06, O82 2.19", "O82": "H99 0.97, Hf103 2.08, Ta72 2.19", "Hf103": "O115 1.91, O120 1.91, O82 2.08, C107 2.48, C106 2.49, C108 2.52, C105 2.53, C104 2.55", "O125": "C124 1.41, Ta72 1.89"}, "bader_charges_e": {"Ta72": 3.04, "O82": -1.29, "Hf103": 2.54, "O125": -1.18, "sum over the atoms from the gas": 0.23}, "gap_eV": {"r²SCAN+rVV10": 3.27, "HSE06-D3(BJ)": 4.13}, "dipole_e_Å": 0.62}, {"state": "the settled product", "bonded_neighbours_Å": {"Ta72": "O125 1.88, O66 1.96, O68 1.97, O56 1.97, O63 2.06, O82 2.12", "O82": "H99 0.97, Ta72 2.12, Hf103 2.22", "Hf103": "O120 1.93, O115 2.09, O97 2.17, O82 2.22, O81 2.66, C104 2.54, C108 2.54, C105 2.55, C107 2.55, C106 2.56", "O125": "C124 1.41, Ta72 1.88"}, "bader_charges_e": {"Ta72": 3.04, "O82": -1.27, "Hf103": 2.58, "O125": -1.17}, "gap_eV": {"r²SCAN+rVV10": 3.01, "HSE06-D3(BJ)": 3.85}, "dipole_e_Å": 0.41}], "notes_on_the_results": {"doubts": ["In the saddle the molecule comes within 2.8 Å of its periodic image, so the values are those of a crowded layer.", "At the saddle none of the step's own bonds is clearly forming or breaking: each is either well beyond a bond's length or little changed by the unstable mode, in which O97 moves most. So it's either a very loose saddle or that of another motion on the way, such as a group's turning. Values that rest on it are this path's, and a better path may lie lower."]}}, {"sort": "exchange of its C₅H₅ with the face's O–H", "equation": "O–H* + HfCp(OMe)₃ → O–Hf(OMe)₃* + CpH", "reacting_bonds": {"where_the_path's_search_began": "at an OH bonded to one Ta, with that group's own hydrogen, from a start that also touches an O atom bonded to two Ta", "bonds_to_form": ["H98–C105", "Hf103–O97"], "bonds_to_break": ["O97–H98"], "pairs_that_the_search_drew_together": ["Hf103–O81"], "bonds_free_to_break_or_stay": ["Hf103–C104", "Hf103–C105", "Hf103–C106", "Hf103–C107", "Hf103–C108"]}, "outcome": "One saddle was found on the path.", "values": [{"quantity": "barrier, from the bound molecule to the highest saddle", "eV": {"r²SCAN+rVV10": 1.12, "HSE06-D3(BJ)": 1.16, "optB88-vdW": 0.74, "rev-vdW-DF2": 0.83, "ωB97M-V": 1.34}, "agreement": "The slab's 5 methods with dispersion span 0.60 eV, or 54% of r²SCAN+rVV10's value."}, {"quantity": "energy of the highest saddle, from the reactants apart", "eV": {"r²SCAN+rVV10": -1.25, "HSE06-D3(BJ)": -1.19, "optB88-vdW": -1.44, "rev-vdW-DF2": -0.99, "ωB97M-V": -1.16}, "agreement": "The slab's 5 methods with dispersion agree on the sign, and span 0.45 eV, or 36% of r²SCAN+rVV10's value."}, {"quantity": "reaction energy with all the products on the surface, from the reactants apart", "eV": {"r²SCAN+rVV10": -1.65, "HSE06-D3(BJ)": -1.63, "optB88-vdW": -1.89, "rev-vdW-DF2": -1.39, "ωB97M-V": -1.75}, "agreement": "The slab's 5 methods with dispersion agree on the sign, and span 0.50 eV, or 30% of r²SCAN+rVV10's value."}, {"quantity": "reaction energy with the by-product in the gas, from the reactants apart", "eV": {"r²SCAN+rVV10": -1.2, "HSE06-D3(BJ)": -1.26, "optB88-vdW": -1.39, "rev-vdW-DF2": -1.07, "ωB97M-V": -1.27}, "agreement": "The slab's 5 methods with dispersion agree on the sign, and span 0.32 eV, or 27% of r²SCAN+rVV10's value."}, {"quantity": "desorption energy of the by-product, which includes the surface's relaxation afterwards, with no barrier searched for", "eV": {"r²SCAN+rVV10": 0.45, "HSE06-D3(BJ)": 0.37, "optB88-vdW": 0.51, "rev-vdW-DF2": 0.32, "ωB97M-V": 0.48}, "agreement": "The slab's 5 methods with dispersion agree on the sign, and span 0.19 eV, or 42% of r²SCAN+rVV10's value."}], "states": [{"state": "the saddle", "is": "a saddle", "energy_eV": -1.25, "lengths_Å": {"H98–C105": 1.31, "Hf103–O97": 2.08, "O97–H98": 1.35, "Hf103–O81": 2.15, "Hf103–C104": 3.35, "Hf103–C105": 3.58, "Hf103–C106": 3.24, "Hf103–C107": 2.62, "Hf103–C108": 2.7}, "angles_deg": {"O97–H98–C105": 160, "Hf103–C105–H98": 45, "H98–O97–Hf103": 108, "C104–Hf103–O97": 60, "C105–Hf103–O97": 46, "C106–Hf103–O97": 62, "C107–Hf103–O97": 84, "C108–Hf103–O97": 82}, "imaginary_wavenumber_per_cm": 901, "bonded_neighbours_Å": {"O81": "Ta74 1.94, Ta76 2.14, Hf103 2.15", "O97": "Ta76 1.96, Hf103 2.08", "H98": "C105 1.31", "Hf103": "O125 1.98, O120 2.01, O97 2.08, O81 2.15, O115 2.21, C107 2.62, C108 2.70", "C104": "H109 1.08, C108 1.38, C105 1.44", "C105": "H110 1.08, H98 1.31, C106 1.44, C104 1.44", "C106": "H111 1.08, C107 1.38, C105 1.44", "C107": "H112 1.08, C106 1.38, C108 1.45, Hf103 2.62", "C108": "H113 1.08, C104 1.38, C107 1.45, Hf103 2.70"}, "bader_charges_e": {"O81": -1.28, "O97": -1.24, "H98": 0.41, "Hf103": 2.65, "C104": -0.03, "C105": -0.18, "C106": -0.04, "C107": -0.2, "C108": -0.18}, "gap_eV": {"r²SCAN+rVV10": 2.6, "HSE06-D3(BJ)": 3.37}, "dipole_e_Å": 0.13, "other_bonds_since_the_reactants": "Ta62–O84 and Ta72–O115 formed"}, {"state": "the path's end", "is": "a minimum", "energy_eV": -1.65, "lengths_Å": {"H98–C105": 1.1, "Hf103–O97": 2.01, "O97–H98": 2.44, "Hf103–O81": 2.11, "Hf103–C104": 3.63, "Hf103–C105": 3.73, "Hf103–C106": 3.11, "Hf103–C107": 2.68, "Hf103–C108": 3.06}, "bonded_neighbours_Å": {"O81": "Ta74 1.94, Ta76 2.19, Hf103 2.11", "O97": "Ta76 1.91, Hf103 2.01", "H98": "C105 1.10", "Hf103": "O125 1.98, O97 2.01, O120 2.04, O81 2.11, O115 2.19, C107 2.68", "C104": "H109 1.08, C108 1.35, C105 1.49", "C105": "H98 1.10, H110 1.10, C106 1.49, C104 1.49", "C106": "H111 1.08, C107 1.36, C105 1.49", "C107": "H112 1.08, C106 1.36, C108 1.47, Hf103 2.68", "C108": "H113 1.08, C104 1.35, C107 1.47"}, "bader_charges_e": {"O81": -1.28, "O97": -1.21, "H98": 0.1, "Hf103": 2.67, "C104": -0.03, "C105": 0.0, "C106": -0.04, "C107": -0.18, "C108": -0.09}, "gap_eV": {"r²SCAN+rVV10": 3.14, "HSE06-D3(BJ)": 3.95}, "dipole_e_Å": 0.37, "other_bonds_since_the_reactants": "Ta62–O84 and Ta72–O115 formed"}, {"state": "the surface after the step", "is": "a minimum", "lengths_Å": {"Hf103–O97": 1.96, "Hf103–O81": 2.27}, "bonded_neighbours_Å": {"O81": "Ta74 1.91, Ta76 2.11, Hf103 2.27", "O97": "Ta76 1.92, Hf103 1.96", "Hf103": "O120 1.91, O125 1.93, O97 1.96, O115 2.10, O81 2.27"}, "bader_charges_e": {"O81": -1.28, "O97": -1.21, "Hf103": 2.65}, "gap_eV": {"r²SCAN+rVV10": 3.3, "HSE06-D3(BJ)": 4.42}, "band_edges_from_the_vacuum_eV": {"r²SCAN+rVV10": {"highest_filled": -6.33, "lowest_empty": -3.04}, "HSE06-D3(BJ)": {"highest_filled": -7.15, "lowest_empty": -2.73}}, "dipole_e_Å": 0.29, "other_bonds_since_the_reactants": "Ta62–O84 and Ta72–O115 formed"}]}], "other_sorts_that_were_searched": [{"sort": "a reaction in which the face's O–H bond parts", "equation": "HfCp(OMe)₃ → HfC₈H₁₄O₃(H)*, with what it took from the face in brackets", "outcome": "DFT followed it, but its top, its product or its rate was unsound, so its values are left out. As calculated it wasn't clearly faster than those that are given, though it might be."}], "rates": {"about": "Rates are by transition-state theory, from each named method's energies on r²SCAN+rVV10's structures, with a value for each temperature. The spread is the range of the methods' logarithms. rev-vdW-DF2 and optB88-vdW are close kin, so their agreement shows little. Gases are ideal, with their translation, rigid rotation, symmetry number and spin. Calculated vibrations are r²SCAN+rVV10's harmonic ones, of the whole molecule and of the surface's light atoms that it engages. A small imaginary one counts as real, and any under 50 cm⁻¹ is raised to that. Estimated vibrations come from a rule of ours, which turns a gas's rigid motions into soft vibrations and is fitted to calculated ones, so their prefactors are only typical ones. On 919 calculated states, most of them outside that fit, it misses the free energy's thermal part by 12% on average (about 13-fold in a rate at 280 °C), and by far more with bulky ligands, so it's shifted to match a like calculated state where there is one. Every site is taken to cover 0.2 nm², to match the calculated one, to ignore its neighbours and to trap each molecule that strikes it while it's empty. Desorption follows from that by detailed balance. “At once” marks a constant over kT/h, about 10¹³ s⁻¹, where this theory fails and no spread is given. A reaction's rate is how fast an unreacted site is converted for good, if that were its only reaction. A product can fall back until its by-product leaves, or until a further step uses it up, which is assumed to take a second. Only the time that a site spends unreacted is counted, so a rate can exceed that step's. The rate includes the wait for a molecule, so it can't exceed the collisions, and methods that all reach that limit may still differ on the barrier. Tunnelling, other conformers and a weakly bound molecule's free gliding are left out, so the spread isn't the whole error. These are single steps on an ideal face, and not rates of growth.", "celsius": [150, 250, 350, 450], "gas_pressure_Pa": 10, "log10_collisions_with_a_site_per_second": [4.1, 4.1, 4.1, 4.0], "the_whole_molecule": {"vibrations": "calculated", "entropy_of_adsorption_J_per_mol_K_at_250_C_and_1_bar": -318, "desorption": {"log10_prefactor_per_second_at_250_C": 24.5, "log10_rate_constant_per_second": {"r²SCAN+rVV10": [-2.0, 3.1, 6.5, 9.0], "rev-vdW-DF2": [4.6, 8.4, 11.0, 12.8], "optB88-vdW": [0.3, 4.9, 8.1, 10.3], "HSE06-D3(BJ)": [-1.7, 3.3, 6.7, 9.2], "ωB97M-V": [-3.5, 1.9, 5.5, 8.1], "spread": [8.1, 6.5, 5.5, 4.7]}}, "log10_share_of_sites_taken_if_it_did_not_react": {"r²SCAN+rVV10": [0.0, 0.0, -2.5, -5.0], "rev-vdW-DF2": [-0.6, -4.3, -6.9, -8.8], "optB88-vdW": [0.0, -0.9, -4.0, -6.3], "HSE06-D3(BJ)": [0.0, -0.1, -2.7, -5.1], "ωB97M-V": [0.0, 0.0, -1.5, -4.1], "spread": [0.6, 4.3, 5.4, 4.7]}}, "reactions": [{"equation": "O–H* + HfCp(OMe)₃ → O–Hf(C₅H₅)(OMe)₂* + MeOH", "vibrations": "calculated and estimated", "over_its_transition_state_from_the_bound_molecule": {"log10_prefactor_per_second_at_250_C": 14.2, "log10_rate_constant_per_second": {"r²SCAN+rVV10": [7.2, 8.6, 9.5, 10.1], "rev-vdW-DF2": [10.2, 10.9, 11.5, 11.8], "optB88-vdW": [9.5, 10.4, 11.0, 11.4], "HSE06-D3(BJ)": [7.4, 8.7, 9.6, 10.2], "ωB97M-V": [5.8, 7.4, 8.5, 9.3], "spread": [4.4, 3.5, 3.0, 2.5]}}, "log10_reverse_rate_constant_per_second": {"r²SCAN+rVV10": [8.7, 9.5, 10.1, 10.5], "rev-vdW-DF2": [9.3, 10.1, 10.6, 10.9], "optB88-vdW": [8.8, 9.6, 10.2, 10.6], "HSE06-D3(BJ)": [8.7, 9.6, 10.1, 10.6], "ωB97M-V": [7.3, 8.4, 9.2, 9.7], "spread": [2.0, 1.7, 1.4, 1.2]}, "desorption_of_its_by_product": {"log10_rate_constant_per_second": {"rev-vdW-DF2": [9.8, 11.7, 12.9, "at once"], "optB88-vdW": [8.3, 10.5, 12.0, 13.0], "HSE06-D3(BJ)": [8.8, 10.9, 12.3, "at once"], "ωB97M-V": [7.1, 9.5, 11.2, 12.3]}}, "log10_chance_that_a_colliding_molecule_reacts_before_it_leaves": {"r²SCAN+rVV10": [0.0, 0.0, 0.0, 0.0], "rev-vdW-DF2": [0.0, 0.0, -0.1, -1.1], "optB88-vdW": [0.0, 0.0, 0.0, 0.0], "HSE06-D3(BJ)": [0.0, 0.0, 0.0, 0.0], "ωB97M-V": [0.0, 0.0, 0.0, 0.0], "spread": [0.0, 0.0, 0.1, 1.1]}, "log10_rate_per_site_per_second_if_it_were_the_only_reaction": {"r²SCAN+rVV10": [4.1, 4.1, 4.1, 4.0], "rev-vdW-DF2": [4.1, 4.1, 3.9, 3.0], "optB88-vdW": [4.1, 4.1, 4.1, 4.0], "HSE06-D3(BJ)": [4.1, 4.1, 4.1, 4.0], "ωB97M-V": [4.1, 4.1, 4.1, 4.0], "spread": [0.0, 0.0, 0.2, 1.0]}}, {"equation": "HfCp(OMe)₃ → Hf(C₅H₅)(OMe)₂* + OMe*", "note": "By r²SCAN+rVV10 at 150 °C its product mostly falls back, so its rate rests on the assumed further step, and would be higher if that is quicker.", "vibrations": "calculated and estimated", "over_its_transition_state_from_the_bound_molecule": {"log10_prefactor_per_second_at_250_C": 14.2, "log10_rate_constant_per_second": {"r²SCAN+rVV10": [5.4, 7.1, 8.2, 9.0], "rev-vdW-DF2": [8.9, 9.9, 10.6, 11.1], "optB88-vdW": [8.6, 9.7, 10.4, 10.9], "HSE06-D3(BJ)": [6.5, 7.9, 8.9, 9.7], "ωB97M-V": [5.0, 6.8, 7.9, 8.8], "spread": [3.9, 3.1, 2.7, 2.3]}}, "log10_rate_per_site_per_second_if_it_were_the_only_reaction": {"r²SCAN+rVV10": [0.6, 0.6, -1.8, -4.2], "rev-vdW-DF2": [2.1, -1.9, -4.7, -6.8], "optB88-vdW": [2.5, 1.3, -2.0, -4.4], "HSE06-D3(BJ)": [1.0, 0.9, -1.7, -4.1], "ωB97M-V": [0.0, 0.2, -1.1, -3.7], "spread": [2.5, 3.2, 3.6, 3.1]}}, {"equation": "O–H* + HfCp(OMe)₃ → O–Hf(OMe)₃* + CpH", "vibrations": "calculated and estimated", "over_its_transition_state_from_the_bound_molecule": {"log10_prefactor_per_second_at_250_C": 14.2, "log10_rate_constant_per_second": {"r²SCAN+rVV10": [1.4, 3.8, 5.5, 6.7], "rev-vdW-DF2": [4.9, 6.7, 7.9, 8.7], "optB88-vdW": [5.9, 7.5, 8.6, 9.3], "HSE06-D3(BJ)": [1.0, 3.5, 5.2, 6.4], "ωB97M-V": [-1.2, 1.7, 3.7, 5.2], "spread": [7.1, 5.8, 4.9, 4.1]}}, "log10_rate_per_site_per_second_if_it_were_the_only_reaction": {"r²SCAN+rVV10": [1.4, 3.6, 3.0, 1.7], "rev-vdW-DF2": [3.9, 2.3, 0.9, -0.1], "optB88-vdW": [4.1, 4.1, 3.9, 3.0], "HSE06-D3(BJ)": [1.0, 3.3, 2.5, 1.3], "ωB97M-V": [-1.2, 1.7, 2.2, 1.1], "spread": [5.3, 2.4, 3.0, 3.1]}}]}, "notes_on_the_results": {"doubts": ["The face has rearranged under the bound molecule, in that 2 of its Ta–O bonds parted. The binding includes that, and no barrier to it was searched for."]}, "run_times": ["placing of the adsorbate's starts, by geometry alone: 9 s on 4 vCPUs (Intel Xeon).", "relaxations with a learned potential, and not DFT, 2 runs (128 atoms): 3 to 70 s each on one shared H100.", "anneals by molecular dynamics, and relaxations with a learned potential, and not DFT, 5 runs (117 to 128 atoms): 29 to 84 s each on one shared H100.", "search for poses with the learned potential PET-MAD-S 1.6.0 and D3 (128 atoms): 1,606 s on 16 vCPUs (AMD EPYC).", "r²SCAN+rVV10 relaxation, with the learned potential PET-MAD choosing the steps, 21 runs (102 to 128 atoms): 52 to 504 s each on 16 vCPUs (AMD EPYC, Intel Xeon).", "r²SCAN+rVV10 single point, with a search for lower electronic states, 26 runs (102 to 128 atoms): 98 to 646 s each on 16 vCPUs (AMD EPYC, Intel Xeon).", "r²SCAN+rVV10 relaxation of a molecule in the DFT code, with the learned potential PET-MAD choosing the steps (26 atoms): 70 s on 16 vCPUs (AMD EPYC).", "r²SCAN+rVV10 single point of a molecule in the DFT code, with a search for lower electronic states (26 atoms): 55 s on 16 vCPUs (AMD EPYC).", "search for the step's paths with the learned potential PET-MAD and D3(BJ), 3 runs (128 atoms): 3,271 to 7,416 s each on 32 vCPUs (AMD EPYC).", "first guesses at the step's saddles with the learned potential PET-MAD and D3(BJ), 3 runs (128 atoms): 333 to 564 s each on 16 vCPUs (AMD EPYC).", "searches for saddles and their ends with a learned potential, and not DFT, 9 runs (128 atoms): 40 to 498 s each on one shared H100.", "turning groups about their bonds, with no energies, 3 runs: 2 to 3 s each on 4 vCPUs (AMD EPYC).", "checks of the proposed structures with the learned potential PET-MAD and D3(BJ), 3 runs (128 atoms): 445 to 473 s each on 8 vCPUs (Intel Xeon).", "r²SCAN+rVV10 search for saddles and their ends in the DFT code, with the learned potential PET-MAD choosing the steps, 4 runs (128 atoms): 1,059 to 2,927 s each on 32 vCPUs (AMD EPYC, Intel Xeon).", "rev-vdW-DF2 single point, with a search for lower electronic states, 5 runs (102 to 128 atoms): 52 to 240 s each on 16 vCPUs (AMD EPYC, Intel Xeon).", "optB88-vdW single point, with a search for lower electronic states, 5 runs (102 to 128 atoms): 74 to 129 s each on 16 vCPUs (AMD EPYC, Intel Xeon).", "HSE06-D3(BJ) single point, with a search for lower electronic states, 4 runs (128 atoms): 478 to 920 s each on 16 vCPUs (AMD EPYC).", "ωB97M-V single point, with a search for lower electronic states, 4 runs (128 atoms): 1,848 to 3,659 s each on 16 vCPUs (AMD EPYC, Intel Xeon).", "rev-vdW-DF2 single point of a molecule in the DFT code, with a search for lower electronic states (26 atoms): 46 s on 16 vCPUs (AMD EPYC).", "optB88-vdW single point of a molecule in the DFT code, with a search for lower electronic states (26 atoms): 306 s on 16 vCPUs (Intel Xeon).", "HSE06-D3(BJ) single point of a molecule in the DFT code, with a search for lower electronic states (26 atoms): 15 s on one H100.", "ωB97M-V single point of a molecule in the DFT code, with a search for lower electronic states (26 atoms): 24 s on one H100.", "HSE06-D3(BJ) single point, with a search for lower electronic states (102 atoms): 20 s on one H200.", "ωB97M-V single point, with a search for lower electronic states (102 atoms): 54 s on one H200.", "rev-vdW-DF2 single points on 3 structures in the DFT code, with a search for lower electronic states (128 atoms): 956 s on 16 vCPUs (Intel Xeon).", "optB88-vdW single points on 3 structures in the DFT code, with a search for lower electronic states (128 atoms): 323 s on 16 vCPUs (Intel Xeon).", "HSE06-D3(BJ) single points on 3 structures in the DFT code, with a search for lower electronic states (128 atoms): 1,314 s on 16 vCPUs (AMD EPYC).", "a run of the DFT code that needed more memory, 3 runs (128 atoms): 3,980 to 14,778 s each on 16 vCPUs (AMD EPYC, Intel Xeon).", "ωB97M-V single points on 3 structures in the DFT code, with a search for lower electronic states (128 atoms): 3,708 s on 32 vCPUs (AMD EPYC).", "r²SCAN+rVV10 relaxation of a molecule in the DFT code, with the learned potential PET-MAD choosing the steps, 2 runs (6 to 11 atoms): 38 to 51 s each on 8 vCPUs (Intel Xeon).", "r²SCAN+rVV10 single point of a molecule in the DFT code, with a search for lower electronic states, 2 runs (6 to 11 atoms): 43 to 79 s each on 8 vCPUs (Intel Xeon).", "rev-vdW-DF2 single point of a molecule in the DFT code, with a search for lower electronic states, 2 runs (6 to 11 atoms): 27 to 38 s each on 8 vCPUs (AMD EPYC, Intel Xeon).", "optB88-vdW single point of a molecule in the DFT code, with a search for lower electronic states, 2 runs (6 to 11 atoms): 13 to 27 s each on 8 vCPUs (AMD EPYC).", "HSE06-D3(BJ) single point of a molecule in the DFT code, with a search for lower electronic states, 2 runs (6 to 11 atoms): 14 to 33 s each on 8 vCPUs (AMD EPYC).", "ωB97M-V single point of a molecule in the DFT code, with a search for lower electronic states, 2 runs (6 to 11 atoms): 37 to 78 s each on 8 vCPUs (AMD EPYC).", "rev-vdW-DF2 single points on 4 structures in the DFT code, with a search for lower electronic states, 2 runs (128 atoms): 270 to 655 s each on 16 vCPUs (AMD EPYC, Intel Xeon).", "optB88-vdW single points on 4 structures in the DFT code, with a search for lower electronic states, 2 runs (128 atoms): 492 to 732 s each on 16 vCPUs (AMD EPYC, Intel Xeon).", "HSE06-D3(BJ) single points on 4 structures in the DFT code, with a search for lower electronic states, 2 runs (128 atoms): 1,751 to 2,641 s each on 16 vCPUs (AMD EPYC).", "ωB97M-V single points on 4 structures in the DFT code, with a search for lower electronic states, 2 runs (128 atoms): 4,927 to 6,814 s each on 32 vCPUs (AMD EPYC, Intel Xeon).", "r²SCAN+rVV10 search near a path's top in the DFT code, with the learned potential PET-MAD choosing the steps (128 atoms): 223 s on 16 vCPUs (Intel Xeon).", "r²SCAN+rVV10 force constants by finite differences in the DFT code, 11 runs (26 to 128 atoms): 471 to 2,401 s each on 16 vCPUs (AMD EPYC, Intel Xeon)."]}